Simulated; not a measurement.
{"formula": "La2(SeO3)3", "space_group": "Pnma", "property": "point defect", "of": {"defect": "Mg on La's site"}, "method": {"name": "HSE06 supercell at one k-point, with the atoms held where r²SCAN left them after a search in PBEsol, and corrected for its size", "program": "VASP 6.6.1, with our DFT code for the band gap and the permittivities, and pydefect 0.10.1 for the correction", "known_error": "Only two deep acceptors' levels were checked, which were 0.06 and 0.13 eV deeper than measured; it binds localised holes less deeply than our study in r²SCAN, by up to 2 eV in the widest gaps."}, "notes": ["Charges from +3 to −1 were calculated, in a supercell of 112 atoms whose images lie 11.1 Å apart. There, at one mean-value k-point, away from Γ, VASP relaxed 19 defect structures with PBEsol, and then, with r²SCAN, the best at each charge that the defect held. A relaxation stops, often at its first step in the second functional, once it is predicted to gain under 4 meV more in the first or 8 meV in the second, and that gain is counted. One that runs out of steps may have up to 50 meV left. The size correction (after Kumagai and Oba) uses a static permittivity of 11.0 to 12.3 by axis.", "This Mg has no valence electron left to give once the defect's charge is −1, so at +1 the further holes are on the host's atoms. Only the nearest neighbours are listed, so longer bonds may be left out.", "The remaining notes are on the crystal's structure and ground state.", "The gap in r²SCAN is typically 20 to 30% too narrow, by our tests."], "caution": "Some of these results are doubtful; see the notes after them.", "structure": {"cell": {"a": 8.476, "b": 14.327, "c": 7.1}, "sites": [["La", "8d", 0.1987, 0.0639, 0.1813], ["Se", "4c", 0.4572, 0.25, 0.408], ["Se", "8d", 0.0478, 0.1245, 0.68], ["O", "4c", 0.1565, 0.25, 0.0682], ["O", "8d", 0.0572, 0.6557, 0.7618], ["O", "8d", 0.0745, 0.0403, 0.8508], ["O", "8d", 0.1149, 0.575, 0.413], ["O", "8d", 0.2004, 0.0974, 0.534]], "relaxed_in": "r²SCAN", "starting_structure": "a measured one from the Crystallography Open Database"}, "values": {"host_band_gap_eV": 5.05, "stable_charges": null, "transition_levels": [{"charges": "+1/-1", "above_valence_band_eV": null, "below_conduction_band_eV": null}]}, "ground_state": {"method": "r²SCAN", "program": "our DFT code", "energy_above_hull_meV_per_atom": 0, "magnetic_order": "none"}, "notes_on_the_results": {"notes": ["VASP then ran HSE06 on four of the defect's structures and on the perfect cell, with the atoms held. Those are the states that were stable in r²SCAN or might become so, and the hybrid hasn't tested any other charge. The valence-band top is the perfect cell's highest level, moved by r²SCAN's step from its k-point to the true top, and the gap of 5.1 eV is HSE06's by our DFT code.", "As the Fermi level rises through the gap, the defect's charge seems to go from +1 to −1. (+1/−1) isn't settled: at a charge of 0, not every starting structure settled in the search for a distortion that traps its hole. Whatever that state's energy, the charges +1 and −1 cross 0.96 eV above the valence-band top and 4.10 eV below the conduction-band bottom, so the acceptor level is at least that deep. The charge of +1 may not be stable at all, since the state at a charge of 0 may lie lower.", "Counting from the valence-band top, the study from r²SCAN's energies, in the same gap, has (+1/0) unsettled at 0.69 eV; (0/−1) at 1.11 eV. That study's energy at a charge of 0 isn't plain r²SCAN's, whose self-interaction tends to spread a carrier. The trapped hole's energy is taken from its orbital, as calculated in the same structure without that carrier.", "At a charge of −1, it has 6 O at 2.03 to 2.64 Å, where La had 10 O at 2.48 to 2.81 Å (of which 4 O are now 3.31 to 3.54 Å away), and lies 0.7 Å off the site, and one O atom has moved 0.9 Å towards the defect's site. At a charge of +1, it has 7 O at 2.08 to 2.61 Å, where La had 10 O at 2.48 to 2.81 Å (of which 3 O are now 3.26 to 3.50 Å away), and lies 0.6 Å off the site, and 2 O atoms have moved 1.1 to 1.4 Å off their sites, and two O have formed a bond of 1.44 Å.", "At a charge of +1, HSE06 leaves a force of 1.1 eV/Å, net of any in the perfect cell, on an atom, so that state might gain up to some tenths of an eV by relaxing. With self-interaction taken out, the study in r²SCAN traps a hole 1.11 eV from the valence-band top, at a charge of 0. Methods can differ by half an eV or more on such a carrier, even on one structure.", "Much of the conduction-band bottom lies on La, whose 4f levels r²SCAN misplaces, so the defect's levels are less sure than usual. Not every starting structure settled in the search for a distortion that traps a hole at a charge of −1, so a lower state at a charge of 0 may have been missed.", "These further numbers aren't settled. A state at a charge of 0 isn't counted, since a carrier is bound less than in r²SCAN with its self-interaction taken out. If it is counted, then by HSE06's own states, at +1, 0 and −1, the metastable (0/−1) lies 0.56 eV above the valence-band top.", "HSE06 often makes so wide a gap too narrow, by a few tenths of an eV or, in the widest, by over 2 eV, so levels may lie further from one edge or both than is given, and one just inside the true gap may be missed.", "The remaining notes are on the crystal's structure and ground state.", "Learned potentials relaxed some other structures of this formula and put them higher, and DFT didn't calculate them, so one may still be lower."]}, "run_times": {"this_property": ["Our DFT code, r²SCAN single point (56 atoms, 12 k-points): 23 s on 4 vCPUs (AMD EPYC).", "Our DFT code, HSE06 single point with band energies (56 atoms, 8 k-points, bands at 1 k-point): 6.2 min on 32 vCPUs (AMD EPYC).", "Our DFT code, r²SCAN single point with band energies (56 atoms, 24 k-points, bands at 4 k-points): 18 s on 16 vCPUs (AMD EPYC).", "Our DFT code, r²SCAN DFPT Γ-point phonons, permittivity and Born charges with their ground state (56 atoms, 12 k-points, further k-points of its own for the field's response): 3.9 min on 16 vCPUs (AMD EPYC).", "pydefect, finite-size charge corrections, 38 runs: 2 to 5 s each on 4 vCPUs, summing to 1.7 min.", "Its runs, timed or not, include those on the perfect crystal, and the semilocal search for the defect's structures."]}}